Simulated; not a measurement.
{"formula": "BaHfTe3", "space_group": "Pnma", "property": "effective masses", "method": {"name": "r²SCAN+rVV10 without spin–orbit coupling or phonons, as the bare bands' conductivity masses, averaged over each edge's carriers at 300 K", "program": "The DFT code and BoltzTraP2 26.3.1"}, "notes": ["A carrier's mass is the harmonic mean over directions.", "The distance to the next band is the least at one k-point, among the states within 0.1 eV of the edge.", "Spin–orbit coupling on its heavy atoms can change the masses markedly.", "Coordinates of k are in the reciprocal axes of the conventional cell.", "The remaining notes are on the crystal's structure and ground state.", "The ground state's band edges weren't searched for again with spin–orbit coupling, so its gap with that may be too wide. The ground state's two gaps alone don't show whether spin–orbit coupling has inverted the bands."], "caution": "Some of these results are doubtful; see the notes after them.", "structure": {"cell": {"a": 9.7, "b": 4.279, "c": 16.023}, "sites": [["Ba", "4c", 0.0666, 0.25, 0.1743], ["Hf", "4c", 0.3377, 0.25, 0.9425], ["Te", "4c", 0.2129, 0.25, 0.7855], ["Te", "4c", 0.3356, 0.25, 0.5053], ["Te", "4c", 0.4726, 0.25, 0.1069]], "relaxed_in": "r²SCAN+rVV10", "starting_structure": "a calculated one from the Alexandria database"}, "values": {"electron_mass_mₑ": 0.55, "electron_masses_by_direction_mₑ": {"along b": 0.29, "along a": 0.71, "along c": 1.7}, "electron_density_of_states_mass_mₑ": 0.92, "effective_density_of_conduction_states_at_300_K_per_cm3": 2.2e+19, "conduction_bottom_at": "near k = (0.17, 0, 0.08)", "distance_to_the_next_conduction_band_eV": 0.0, "hole_mass_mₑ": 0.64, "hole_masses_by_direction_mₑ": {"along b": 0.46, "along a": 0.54, "along c": 1.4}, "hole_density_of_states_mass_mₑ": 1.0, "effective_density_of_valence_states_at_300_K_per_cm3": 2.5e+19, "valence_top_at": "near k = (0, 0.04, 0)", "distance_to_the_next_valence_band_eV": 0.0}, "ground_state": {"method": "r²SCAN+rVV10", "program": "dft", "energy_above_hull_meV_per_atom": 0, "magnetic_order": "none"}, "notes_on_the_results": {"notes": ["HSE06 puts the conduction bottom at Γ, so the electrons' masses may differ from these.", "HSE06 puts the valence top at Γ, so the holes' masses may differ from these.", "Spin–orbit coupling may invert these bands, which would make these masses false.", "The remaining notes are on the crystal's structure and ground state.", "In r²SCAN+rVV10, a gap as narrow as this crystal's is often half the real one, or less."], "on_the_method": {"known_error": "Spin–orbit coupling takes much of this crystal's gap, so these masses can be far off, which our tests don't cover."}}, "run_times": {"this_property": ["r²SCAN+rVV10 single point with band energies, 7 runs (20 atoms, 36 k-points): from 13 s (bands at 2 k-points) to 79 s (bands at 320 k-points) on 16 vCPUs, summing to 5.7 min.", "BoltzTraP2, band interpolation and Boltzmann transport (20 atoms, 8 bands, 501 irreducible k-points): 7 s on 4 vCPUs (Intel Xeon).", "Together these used 91 vCPU-minutes."]}}